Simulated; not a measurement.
{"formula": "Li", "space_group": "Fm-3m", "property": "electron–phonon coupling and superconductivity", "method": {"name": "Harmonic phonons and their coupling to the electrons by linear response in r²SCAN, without spin–orbit coupling, and then the isotropic Eliashberg equations, with an assumed μ* of 0.13, the conventional value (arXiv:cond-mat/9604124), which we take at the phonons' root mean square energy", "program": "dft", "known_error": "In our tests on 39 superconductors it gave 0.3 to 5.5 times the measured transition temperature, and typically 1.3 times, on 20 its λ was typically 1.5 times the value inferred from experiment, and a few metals that hardly superconduct, or don't, got transitions of up to 12 K."}, "notes": ["The mesh of phonons stands for a supercell 19 Å wide. The electrons' smearing of 0.4 eV, with which the phonons were calculated, can hide a weak charge-density wave. For the sums over the Fermi surface, the phonons and their coupling were interpolated onto a much denser mesh.", "A transition temperature of zero means that none was found down to 0.1 K.", "Our own script gets the gap at 0 K, which is Δ and not 2Δ, from the isotropic transition by Mitrović's fit, the coherence length from that gap, and the penetration depth from λ and the plasma energy, as means over directions for a crystal without defects."], "caution": "Some of these results are doubtful; see the notes after them.", "values": {"electron_phonon_coupling_lambda": 0.37, "most_strongly_coupled_share_of_the_zone_that_gives_half_of_lambda_percent": 21, "superconducting_temperature_K": 0.16, "superconducting_temperature_at_other_mu_star_K": {"0.10": 0.47, "0.16": 0}, "superconducting_temperature_anisotropic_K": 0.17, "superconducting_temperature_by_mcmillans_formula_K": 0.2, "superconducting_temperature_by_allen_and_dynes_formula_K": 0.2, "superconducting_gap_meV": 0.024, "london_penetration_depth_nm": 33, "coherence_length_nm": 5700, "sommerfeld_coefficient_with_phonon_enhancement_mJ_per_K2_per_mol_of_formula_units": 1.5, "states_of_both_spins_at_fermi_level_per_eV_per_atom": 0.47, "plasma_energy_eV": 6.9, "root_mean_square_fermi_speed_1e6_m_per_s": 0.9, "coupling_weighted_logarithmic_mean_phonon_energy_meV": 19, "coupling_weighted_root_mean_square_phonon_energy_meV": 25, "lambda_times_mean_square_phonon_energy_meV2": 220, "phonon_energy_below_which_half_of_lambda_lies_meV": 21, "highest_phonon_energy_meV": 43}, "measured": ["Measured on Li (bcc, Im-3m): Sommerfeld coefficient 1.63 mJ/(K²·mol of atoms).", "Measured on Li (phase not stated): electron–phonon coupling constant 0.25 (point-contact (transport-like) lambda, free-electron model, point-contact spectroscopy).", "Measured on Li (phase not stated): electron–phonon coupling constant 0.4 (recommended thermodynamic lambda).", "Measured on Li (Im-3m): plasma energy 6.4 eV (Drude fit to optical data).", "Measured on Li (Im-3m): plasma energy 6.4 eV (by fitting optical data).", "Measured on Li (R-3m): superconducting temperature 0.0004 K (roughly).", "Measured on Li (phase not stated): superconducting temperature 0.0004 K (approximate, ambient pressure).", "Measured on Li (phase not stated): superconducting temperature 0.0004 K (ambient pressure)."], "structure": {"cell": {"a": 4.379}, "sites": [["Li", "4a", 0, 0, 0]], "relaxed_in": "r²SCAN", "starting_structure": "a measured one from the Crystallography Open Database"}, "ground_state": {"method": "r²SCAN", "program": "dft", "energy_above_hull_meV_per_atom": 0, "magnetic_order": "none"}, "notes_on_the_results": {"notes": ["The anisotropic transition temperature is from equations that let the gap vary over the Fermi surface, and follow the density of states away from the Fermi level. At a quarter of that temperature, the middle 90% of the states at the Fermi level have gaps of 0.019 to 0.031 meV, a spread of 46% of their mean. With a transition under 1 K, that spread is unsure, and isn't among the values.", "With an eighth of the points on the mesh for the Fermi surface, λ comes out within 1%, and the transition within 0.1 K. The full mesh's density of states is within 3% of the converged one. There were 2 runs, in which the phonons' mesh, the k-points and the Fermi surface's mesh stood for supercells of the following widths. At 15, 46 and 118 Å, the softest phonons depended much on their interpolation, and λ was 0.37. The run at 19, 56 and 136 Å gave this result."]}, "run_times": {"this_property": ["r²SCAN single point (1 atom, 432 k-points): 2 s on 4 vCPUs (AMD EPYC).", "r²SCAN relaxation, 2 runs (1 atom, 2 steps): 3 s (16×16×16 k-mesh) and 5 s (21×21×21 k-mesh) on 4 vCPUs.", "r²SCAN DFPT electron–phonon coupling with its ground state, Boltzmann resistivity and Eliashberg equations, 2 runs (1 atom): 47 s (15×15×15 k-mesh, 5×5×5 q-mesh, 38×38×38 fine k- and q-mesh) and 65 s (18×18×18 k-mesh, 6×6×6 q-mesh, 44×44×44 fine k- and q-mesh) on 16 vCPUs (Intel Xeon).", "Together these used 31 vCPU-minutes."]}}